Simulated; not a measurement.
{"formula": "Cs6Au3Br2Cl", "space_group": "C2/m", "property": "relaxed structure and formation energy", "method": {"name": "r²SCAN+rVV10", "program": "our DFT code"}, "notes": ["A learned potential took the relaxation's first steps, and DFT finished it. No distortion of lower symmetry was looked for, except any that an order of spins or orbitals brings, so the crystal may be unstable against one.", "The values with spin–orbit coupling rest on a further run, with no atom moved. All the others leave it out. In our tests on six compounds, our DFT code and VASP differed by 0.01 eV per atom on average in the coupling's effect on the formation energy.", "The hull is built from a list of measured and predicted phases of these elements, in the same method. Most of those were relaxed by a learned potential and then loosely by DFT, which in a few left the potential's cell as it was.", "In our tests the cohesive energies of 22 transition metals missed by 0.4 eV per atom on average, and a compound carries its elements' errors in proportion.", "A label such as Cs1 counts that element's sites, in the structure's order.", "The formation energy is relative to bcc Cs, fcc Au, solid Br₂ and Cl₂ molecules.", "Our list of phases has no other structure of this formula, so none was compared.", "In our tests on compounds of Rh, Ir, Pd, Pt or Au with oxygen or a halogen, the gap in r²SCAN+rVV10 was typically 30 to 50% narrower than HSE06's, which may itself be too wide."], "values": {"formation_energy_eV_per_atom": -1.159, "energy_above_hull_meV_per_atom": 78, "cohesive_energy_eV_per_atom": 2.86, "band_gap_eV": 3.16, "gap_is_direct": true, "least_direct_gap_eV": 3.16, "density_g_per_cm3": 4.83, "volume_Å3_per_atom": 45.4, "magnetic_order": "none", "formation_energy_with_spin_orbit_eV_per_atom": -1.126, "band_gap_with_spin_orbit_eV": 3.13, "least_direct_gap_with_spin_orbit_eV": 3.13, "dimensions_of_bonding": 3, "is_polar": false, "nearest_neighbours_Å": {"Cs–Cl": 3.49, "Cs–Au": 3.56, "Cs–Br": 3.58}, "neighbours": {"Cs1": "1 Cl at 3.50 Å, 2 Br at 3.58 Å and 3 Au (2 at 3.59 and 1 at 3.64 Å)", "Cs2": "1 Cl at 3.49 Å, 3 Au (2 at 3.56 and 1 at 3.61 Å) and 2 Br at 3.58 and 3.59 Å", "Au1": "6 Cs (4 at 3.56 and 2 at 3.64 Å) [octahedron, angles 87 to 93°]", "Au2": "6 Cs (2 at 3.56, 2 at 3.59 and 2 at 3.61 Å) [octahedron, angles 86 to 92°]", "Br": "6 Cs (4 at 3.58 and 2 at 3.59 Å) [BrCs₆ octahedron]", "Cl": "6 Cs (4 at 3.49 and 2 at 3.50 Å) [ClCs₆ octahedron]"}, "lowest_mixture_of_other_formulas": [{"formula": "CsAu", "space_group": "Cmcm", "share_of_atoms": 0.5, "formation_energy_eV_per_atom": -0.321, "structure_is_from": "Alexandria"}, {"formula": "CsBr", "space_group": "Pm-3m", "share_of_atoms": 0.333, "formation_energy_eV_per_atom": -2.06, "structure_is_from": "the Materials Project"}, {"formula": "CsCl", "space_group": "Pm-3m", "share_of_atoms": 0.167, "formation_energy_eV_per_atom": -2.341, "structure_is_from": "the Materials Project"}], "energy_above_that_mixture_meV_per_atom": 78}, "structure": {"cell": {"a": 8.698, "b": 15.059, "c": 8.809, "beta": 109.22}, "sites": [["Cs", "4i", 0.2585, 0, 0.7483], ["Cs", "8j", 0.244, 0.3376, 0.7457], ["Au", "2a", 0, 0, 0], ["Au", "4g", 0, 0.3293, 0], ["Br", "4h", 0, 0.1658, 0.5], ["Cl", "2d", 0, 0.5, 0.5]], "relaxed_in": "r²SCAN+rVV10", "before_relaxation": {"source": "a calculated one from the Alexandria database", "space_group": "C2/m", "cell": {"a": 8.973, "b": 15.537, "c": 9.061, "beta": 109.28}, "sites": [["Cs", "4i", 0.2561, 0, 0.7436], ["Cs", "8j", 0.2437, 0.3372, 0.7432], ["Au", "2a", 0, 0, 0], ["Au", "4g", 0, 0.3311, 0], ["Br", "4h", 0, 0.1662, 0.5], ["Cl", "2d", 0, 0.5, 0.5]]}}, "notes_on_the_results": {"notes": ["The CsAu in the mixture lies 4 meV per atom below a measured form, which is in space group Pm-3m (COD 1517937).", "No moments survive from a start with parallel spins.", "The band gap is direct, at the zone-boundary point k = (0, 0, 0.5). Here k is in the reciprocal axes of the conventional cell."], "on_the_method": {"known_error": "On compounds with a large volume per atom in our tests, it missed measured formation enthalpies by 0.06 eV per atom and volumes by 1.7% on average. Its competing phases and elements may have used any of our builds. Put on one zero, their energies agreed within 0.13 meV per atom in nine of ten, but about one magnetic run in fifty ended in another state."}}, "run_times": {"relaxation_and_ground_state": ["The learned potential PET-MAD, first guess at the structure, which DFT may not use (12 atoms): 11 s on 4 vCPUs (AMD EPYC).", "Our DFT code, r²SCAN+rVV10 single point (12 atoms, 3×3×3 k-mesh, spin-polarised): 9 s on 16 vCPUs (Intel Xeon).", "Our DFT code, r²SCAN+rVV10 single point (12 atoms, 16 k-points): 14 s on 4 vCPUs (Intel Xeon).", "Our DFT code, r²SCAN+rVV10 relaxation, 2 runs (12 atoms): 15 s (3×3×3 k-mesh, 6 steps) and 15 s (84 k-points, 2 steps) on 16 vCPUs (Intel Xeon).", "Our DFT code, r²SCAN+rVV10 single point with band energies, 2 runs (12 atoms, 3×3×3 k-mesh): 15 s (bands at 38 k-points) and 19 s (bands at 51 k-points) on 16 vCPUs (Intel Xeon).", "Our DFT code, r²SCAN+rVV10 single point with band energies (12 atoms, 3×3×3 k-mesh, bands at 10 k-points): 27 s on 4 vCPUs (Intel Xeon).", "Our DFT code, r²SCAN+rVV10+SOC single point with band energies (12 atoms, 16 k-points, bands at 10 k-points): 22 s on 16 vCPUs (Intel Xeon).", "Together these used 29 vCPU-minutes."]}}